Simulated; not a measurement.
{"fragment": "SiCH3", "formula": "SiCH3", "face": "tetragonal WSi₂(112)", "about": "Part of a network of reactions for the thermal atomic layer deposition of WSi2 on itself. The slab was cut from the crystal at rev-vdW-DF2's lattice (a = 3.226, c = 7.858 Å), and is 8.4 Å thick, with its lowest 57% of atoms held and Si outermost. In rev-vdW-DF2 it had the lowest surface energy of 19 endings of 9 low-index faces that aren't polar, each in its smallest cell, at chemical potentials midway between those of the film's equilibria with its two neighbouring solids. In rev-vdW-DF2's tests of this slab with Cl, CO and an adatom, a finer k-mesh than the energies' moved an energy of adsorption by up to 0.005 eV (0.3%), a wider cell (where the site was the same) by 0.04 eV (2.4%), and more held layers by 0.09 eV (5.5%), where the percentages are of those energies' mean size. Its outer atoms shift off their symmetric places, in patterns that lie within 0.02 eV a cell of one another. The film is taken to be this form of the crystal, though it may grow in another, or be amorphous.", "method": "Plane-wave PAW DFT. rev-vdW-DF2 made the structures and vibrations, from starts that learned potentials proposed, and r²SCAN+rVV10, optB88-vdW and RPBE are single points on those structures. optB88-vdW is close kin to rev-vdW-DF2, so their agreement shows little, and RPBE has no dispersion, so it binds large fragments too weakly. A star marks what is adsorbed. Each fragment is alone in its cell on a clean face, where a film that grows is crowded and rough. Energies are electronic, with no zero-point energy unless they say so. The slab is W24Si60, with its lowest 48 atoms held, in a cell of 1.24 nm² by 25 Å, with a dipole correction. Its k-mesh is 2×2 shifted for structures and 3×3 for energies, which are extrapolated from a Gaussian smearing of 0.2 eV. Each energy had a search for lower electronic states. rev-vdW-DF2's also tested for a magnet, and the other methods have spin only where it found one. Free molecules and solids were relaxed in rev-vdW-DF2 too, in cells and meshes of their own, and each method has one cutoff for them and the slab. Atoms count as bonded within 1.22 times the sum of their covalent radii plus 0.1 Å, and hollows of different stacking aren't told apart. Wavenumbers are with the slab held still, so by the reduced mass the stretch of a bond to one of its atoms is too low, by up to about half where that atom is much the lighter.", "search": "The learned potential PET-MAD relaxed 40 starts, which were made by docking it at random sites. It then tried 16 changes to the lowest. Another learned potential relaxed 96 more starts. DFT relaxed 5 of the proposed structures.", "known_errors": ["Against 9 binding energies of H, O and small molecules on Ru, Rh and Ir, derived from measurements, the mean absolute error was 0.33 eV (29% of the mean size) in rev-vdW-DF2, 0.49 (43%) in r²SCAN+rVV10, 0.33 (29%) in optB88-vdW and 0.29 (25%) in RPBE. In rev-vdW-DF2, all of them were too strong. RPBE's error is mostly that of NH₃ and two alkanes, which it binds too weakly or not at all. In rev-vdW-DF2, 7 differences between them of over 0.2 eV (0.61 on average) were 25% off, and 100% had the right sign. So rev-vdW-DF2 missed our pass mark (0.2 eV and 25%, with differences under 50% off and 85% right in sign). Trends between faces are barely tested. No measured case had a halogen, a precursor or a large ligand, or was on Mo or a compound.", "A random 75 early fragments were searched again, about three times as hard and from another seed. In rev-vdW-DF2 that found a state over 0.1 eV lower (3% of a mean formation energy) in 6 of them, by at most 0.8 eV. The larger ones among them had had about 50 to 65 starts on PET-MAD, where later ones have 112."], "formation_energy_eV": {"reaction": "CH4(g) + SiH4(g) → SiCH3* + 2.5 H2(g)", "rev-vdW-DF2": -0.17, "r²SCAN+rVV10": -0.19, "optB88-vdW": -0.09, "RPBE": 0.32, "range": "0.51 eV, 265% of their mean size (0.10 eV without RPBE)", "signs": "differ, but only by RPBE's"}, "in_rev-vdW-DF2": {"bonded": "Si to 2 Si and 1 W", "bonds_to_the_slab_Å": {"Si5–Si(s)": [2.29, 2.3], "Si5–W(s)": [2.53]}, "own_bonds_Å": {"C1–H2": 1.1, "C1–H3": 1.1, "C1–H4": 1.1, "C1–Si5": 1.88}, "bader_charge_e": 0.17, "bader_charges_e": {"C1": -0.71, "H2": 0.03, "H3": 0.03, "H4": 0.04, "Si5": 0.77}, "work_function_eV": {"clean": 4.63, "with_it": 4.24}, "d_band_centre_of_the_bonded_atoms_when_clean_eV": -0.31, "largest_move_of_a_slab_atom_Å": 0.53, "wavenumbers_cm-1": "87 102 136 203 275 313 701 750 757 1218 1394 1399 2942 3023 3033", "poses_and_their_eV_above_it_on_the_structures_mesh": [["Si to 2 Si and 1 W", 0.0], ["Si to 4 Si and 1 W", 0.02], ["Si to 2 Si and 1 W", 0.02], ["Si to 4 Si and 1 W", 0.06]], "structure_Å": "C1 0.00 0.00 2.78; H2 0.41 -0.88 3.29; H3 -1.09 -0.12 2.69; H4 0.22 0.89 3.38; Si5 0.76 0.15 1.06; W(s) 0.73 -1.04 -1.18; Si(s) -0.23 1.56 -0.46; Si(s) 2.87 0.43 0.20"}, "run_times": ["a search for a fragment's poses with the learned potential PET-MAD (89 atoms): 221 s on 16 vCPUs (AMD EPYC).", "relaxations with a learned potential, and not DFT (89 atoms): 19 s on one shared H100.", "rev-vdW-DF2 relaxation of a slab, 6 runs (84 to 89 atoms): 26 to 144 s each on 16 vCPUs (AMD EPYC, Intel Xeon).", "rev-vdW-DF2 single point on a slab, with a search for lower electronic states, 4 runs (84 to 89 atoms): 16 to 319 s each on 16 vCPUs (AMD EPYC).", "r²SCAN+rVV10 single point on a slab, with a search for lower electronic states, 2 runs (84 to 89 atoms): 82 to 153 s each on 16 vCPUs (AMD EPYC).", "optB88-vdW single point on a slab, with a search for lower electronic states, 2 runs (84 to 89 atoms): 29 to 50 s each on 16 vCPUs (AMD EPYC).", "RPBE single point on a slab, with a search for lower electronic states, 2 runs (84 to 89 atoms): 19 to 36 s each on 16 vCPUs (AMD EPYC).", "rev-vdW-DF2 force constants of an adsorbate by finite differences in the DFT code (89 atoms): 542 s on 16 vCPUs (AMD EPYC)."]}